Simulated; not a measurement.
{"formula": "Co5Ni2", "space_group": "C2/m", "property": "magnetic ground state among collinear orders", "method": {"name": "r²SCAN", "program": "dft", "known_error": "On metals of V to Ni other than oxides and halides in our tests, it told rightly whether a magnet has a net moment or is an antiferromagnet in 82 of 96, made strong magnets' net moments 14% too large on average, and gave moments to 13 of 22 that have no magnetic order. Its competing phases and elements may have used one too. Put on one zero, their energies agreed within 0.13 meV per atom in nine of ten, but about one magnetic run in fifty ended in another state."}, "notes": ["The moments are spins alone, and a site's is that within a sphere whose radius is about 0.4 of its atom's shortest bond.", "A label such as Co1 counts that element's sites, in the structure's order.", "Moments that are too large can reverse the polarisation's sign, as they do in iron.", "r²SCAN puts the magnetic metals Cr, Fe and Co too low in energy beside many of their compounds, so one that has been made can seem unstable, most of all where that element is among its competing phases.", "In our tests r²SCAN made most magnetic metals' net moments too large, a few by over half. A weak moment can be several times too large, and even a large one may not be real."], "caution": "Some of these results are doubtful; see the notes after them.", "structure": {"cell": {"a": 7.764, "b": 3.535, "c": 5.5, "beta": 98.59}, "sites": [["Co", "2a", 0, 0, 0], ["Co", "4i", 0.1433, 0, 0.4281], ["Co", "4i", 0.2862, 0, 0.8569], ["Ni", "4i", 0.4287, 0, 0.2873]], "relaxed_in": "r²SCAN", "starting_structure": "a calculated one from the Alexandria database"}, "values": {"magnetic_order": "ferromagnetic", "kind_of_order_is_decided_in_this_method": true, "net_moment_μB_per_formula_unit": 10.54, "magnetisation_T": 1.65, "site_moments_μB": {"Co1": 1.92, "Co2": 1.98, "Co3": 1.98, "Ni": 0.72}, "spin_polarisation_at_fermi_level_percent": -67, "list_of_orders": [{"order": "parallel spins", "energy_meV_per_magnetic_atom": 0}, {"order": "spins opposed in all of the Ni–Ni pairs at 2.43 Å, none of the Co1–Co2 pairs at 2.45 Å, all of the Co2–Co3 pairs at 2.45 Å, none of the Co1–Co3 pairs at 2.47 Å and half of the Co2–Ni pairs at 2.48 Å (0.6 μB on Ni)", "energy_meV_per_magnetic_atom": 128}, {"order": "spins opposed in none of the Co1–Co2 pairs at 2.45 Å, none of the Co2–Co3 pairs at 2.45 Å and 1/3 of the Co1–Co3 pairs at 2.47 Å (no moment on Ni)", "energy_meV_per_magnetic_atom": 176}]}, "ground_state": {"method": "r²SCAN", "program": "dft", "energy_above_hull_meV_per_atom": 24}, "notes_on_the_results": {"notes": ["By their coarse meshes of k-points, the list's energies can be several meV off.", "The polarisation is averaged over about 0.1 eV, and is negative since it favours the minority spin.", "This is the lowest state found from 37 collinear starts. The list's distances and energies, per Co or Ni atom, are from rougher runs with fewer k-points, on the structure relaxed from parallel spins. With the two compared states relaxed and with the full k-points, the best other state lies 109 meV per Co or Ni atom higher. The list leaves out further states, from +185 up."]}}